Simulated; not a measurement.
{"formula": "NiRuZnGe", "space_group": "Pmmm", "property": "plasma frequency and Fermi velocity", "method": {"name": "r²SCAN", "program": "The DFT code and BoltzTraP2 26.3.1", "known_error": "In our tests on 28 metals, its plasma frequencies missed the measured ones by 13% in the median and were mostly too high, most of all in the magnets Fe and FeSn, at 1.7 and 2.6 times the measured."}, "notes": ["BoltzTraP2 interpolated the bands from 1595 irreducible k-points. The sums over the Fermi surface are at 300 K, without spin–orbit coupling. The plasma frequency is Drude's, unscreened. All electrons are taken to have one mean free path λ, which isn't calculated. Correlations that make electrons heavier are left out."], "structure": {"cell": {"a": 3.046, "b": 4.038, "c": 4.131}, "sites": [["Ni", "1a", 0, 0, 0], ["Ru", "1g", 0, 0.5, 0.5], ["Zn", "1f", 0.5, 0.5, 0], ["Ge", "1d", 0.5, 0, 0.5]], "relaxed_in": "r²SCAN", "starting_structure": "a calculated one from the Alexandria database"}, "values": {"plasma_frequency_eV": 4.72, "rms_fermi_velocity_1e5_m_per_s": 5.29, "resistivity_times_mean_free_path_1e-16_ohm_m2": 13.6, "lowest_plasma_frequency_eV": 3.93, "highest_plasma_frequency_eV": 5.37, "resistivity_times_mean_free_path_along_best_axis_1e-16_ohm_m2": 11.8, "resistivity_times_mean_free_path_along_worst_axis_1e-16_ohm_m2": 18.0}, "ground_state": {"method": "r²SCAN", "program": "dft", "energy_above_hull_meV_per_atom": 72, "magnetic_order": "none"}, "notes_on_the_results": {"notes": ["The plasma frequency is 5.37 eV along b, 4.76 along a and 3.93 along c, with a root mean square of 4.72. On their own k-mesh, these sums have 0.39 states per eV and atom at the Fermi level.", "The resistivity times λ is 11.8 × 10⁻¹⁶ Ω m² along b, 12.5 along a and 18.0 along c, with a harmonic mean of 13.6."]}, "run_times": {"this_property": ["r²SCAN single point with band energies, 4 runs (4 atoms, 882 k-points): from 15 s to 25 s (both of those: bands at 320 k-points) on 4 vCPUs (Intel Xeon), summing to 81 s.", "r²SCAN single point with band energies (4 atoms, 882 k-points, bands at 1,595 k-points): 11 s on 16 vCPUs (Intel Xeon).", "BoltzTraP2, band interpolation and Boltzmann transport, 3 runs (4 atoms, 4 bands): from 7 s (246 irreducible k-points) to 17 s (1,595 irreducible k-points) on 4 vCPUs (AMD EPYC), summing to 32 s.", "Together these used 10 vCPU-minutes."]}}